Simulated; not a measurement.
{"fragment": "cyclo[CCHCCHCH]", "formula": "C5H3", "face": "ε-TaN(10-11)", "about": "Part of a network of reactions for the thermal atomic layer deposition of TaN on itself. The slab was cut from the crystal at rev-vdW-DF2's lattice (a = 5.210, c = 2.913 Å), and is 9.2 Å thick, with its lowest 58% of atoms held and N outermost. In rev-vdW-DF2 it had the lowest surface energy of 12 endings with the film's own formula, of 4 low-index faces that aren't polar, each in its smallest cell. In rev-vdW-DF2's tests of this slab with Cl, CO and an adatom, a finer k-mesh than the energies' moved an energy of adsorption by up to 0.02 eV (0.7%), a wider cell (where the site was the same) by 0.006 eV (0.3%), and more held layers by 0.03 eV (1.1%), where the percentages are of those energies' mean size. Vibrations are taken on a rigid slab, so by the reduced mass the stretch of a bond to one of its N, other than H's, can be a quarter or more too low. The film is taken to be this form of the crystal, though it may grow in another, or be amorphous.", "method": "Plane-wave PAW DFT. rev-vdW-DF2 made the structures and vibrations, from starts that learned potentials proposed, and r²SCAN+rVV10, optB88-vdW and RPBE are single points on those structures. optB88-vdW is close kin to rev-vdW-DF2, so their agreement shows little, and RPBE has no dispersion, so it binds large fragments too weakly. A star marks what is adsorbed. Each fragment is alone in its cell on a clean face, where a film that grows is crowded and rough. Energies are electronic, with no zero-point energy unless they say so. The slab is Ta48N48, with its lowest 56 atoms held, in a cell of 1.12 nm² by 25 Å, with a dipole correction. Its k-mesh is 2×2 shifted for structures and 3×3 shifted for energies, which are extrapolated from a Gaussian smearing of 0.2 eV. Each energy had a search for lower electronic states. rev-vdW-DF2's also tested for a magnet, and the other methods have spin only where it found one. Free molecules and solids were relaxed in rev-vdW-DF2 too, in cells and meshes of their own, and each method has one cutoff for them and the slab. Atoms count as bonded within 1.22 times the sum of their covalent radii plus 0.1 Å, and hollows of different stacking aren't told apart. Wavenumbers are with the slab held still, so by the reduced mass the stretch of a bond to one of its atoms is too low, by up to about half where that atom is much the lighter.", "search": "The learned potential PET-MAD relaxed 112 starts, which were made by docking it at random sites. It then tried 96 changes to the lowest. Another learned potential relaxed 144 more starts. DFT relaxed 2 of the proposed structures.", "known_errors": ["Against 9 binding energies of H, O and small molecules on Ru, Rh and Ir, derived from measurements, the mean absolute error was 0.33 eV (29% of the mean size) in rev-vdW-DF2, 0.49 (43%) in r²SCAN+rVV10, 0.33 (29%) in optB88-vdW and 0.29 (25%) in RPBE. In rev-vdW-DF2, all of them were too strong. RPBE's error is mostly that of NH₃ and two alkanes, which it binds too weakly or not at all. In rev-vdW-DF2, 7 differences between them of over 0.2 eV (0.61 on average) were 25% off, and 100% had the right sign. So rev-vdW-DF2 missed our pass mark (0.2 eV and 25%, with differences under 50% off and 85% right in sign). Trends between faces are barely tested. No measured case had a halogen, a precursor or a large ligand, or was on Mo or a compound.", "A random 75 early fragments were searched again, about three times as hard and from another seed. In rev-vdW-DF2 that found a state over 0.1 eV lower (3% of a mean formation energy) in 6 of them, by at most 0.8 eV. The larger ones among them had had about 50 to 65 starts on PET-MAD, where later ones have 112."], "first_starts_that_became_something_else_on_PET-MAD": {"cyclo[CCCHCCH]* + H*": 1, "CHCCHCCH*": 1}, "formation_energy_eV": {"reaction": "5 CH4(g) → cyclo[CCHCCHCH]* + 8.5 H2(g)", "rev-vdW-DF2": 5.02, "r²SCAN+rVV10": 5.61, "optB88-vdW": 5.0, "RPBE": 6.79, "range": "1.79 eV, 32% of their mean size (0.61 eV without RPBE)", "signs": "agree"}, "in_rev-vdW-DF2": {"bonded": "C to 3 Ta; C to 2 Ta; C to 1 Ta (×3)", "bonds_to_the_slab_Å": {"C1–Ta(s)": [2.19, 2.49, 2.77], "C2–Ta(s)": [2.35, 2.47], "C4–Ta(s)": [2.06], "C5–Ta(s)": [2.57], "C7–Ta(s)": [2.3]}, "own_bonds_Å": {"C1–C2": 1.54, "C2–H3": 1.1, "C2–C4": 1.53, "C4–C5": 1.41, "C5–H6": 1.09, "C1–C7": 1.46, "C5–C7": 1.42, "C7–H8": 1.09}, "bader_charge_e": -1.61, "bader_charges_e": {"C1": -0.54, "C2": -0.43, "H3": 0.04, "C4": -0.53, "C5": -0.07, "H6": 0.07, "C7": -0.22, "H8": 0.06}, "work_function_eV": {"clean": 4.28, "with_it": 4.38}, "d_band_centre_of_the_bonded_atoms_when_clean_eV": 0.9, "largest_move_of_a_slab_atom_Å": 0.24, "wavenumbers_cm-1": "175 240 265 329 376 410 567 608 729 768 794 829 884 906 941 1047 1062 1108 1207 1305 1371 2919 3090 3125", "poses_and_their_eV_above_it_on_the_structures_mesh": [["C to 3 Ta; C to 2 Ta; C to 1 Ta (×3)", 0.0], ["C to 2 Ta (×2); C to 1 N and 2 Ta; C to 1 Ta (×2)", 0.19]], "structure_Å": "C1 0.00 0.00 0.85; C2 0.77 1.33 0.90; H3 1.66 1.38 1.56; C4 -0.32 2.35 1.24; C5 -1.42 1.64 1.76; H6 -2.31 2.11 2.20; C7 -1.28 0.25 1.51; H8 -1.97 -0.53 1.82; Ta(s) 1.65 0.81 -1.22; Ta(s) -1.80 0.84 -0.65; Ta(s) 0.40 -1.69 -0.48; Ta(s) 0.34 3.36 -0.44"}, "run_times": ["a search for a fragment's poses with the learned potential PET-MAD (104 atoms): 592 s on 16 vCPUs (AMD EPYC).", "relaxations with a learned potential, and not DFT (104 atoms): 22 s on one shared H100.", "rev-vdW-DF2 relaxation of a slab, 3 runs (96 to 104 atoms): 72 to 154 s each on 16 vCPUs (AMD EPYC, Intel Xeon).", "rev-vdW-DF2 single point on a slab, with a search for lower electronic states, 3 runs (96 to 104 atoms): 51 to 1,028 s each on 16 vCPUs (AMD EPYC, Intel Xeon).", "r²SCAN+rVV10 single point on a slab, with a search for lower electronic states, 2 runs (96 to 104 atoms): 396 to 514 s each on 16 vCPUs (Intel Xeon).", "optB88-vdW single point on a slab, with a search for lower electronic states, 2 runs (96 to 104 atoms): 78 to 127 s each on 16 vCPUs (AMD EPYC).", "RPBE single point on a slab, with a search for lower electronic states, 2 runs (96 to 104 atoms): 67 to 153 s each on 16 vCPUs (AMD EPYC, Intel Xeon).", "rev-vdW-DF2 force constants of an adsorbate by finite differences in the DFT code, 2 runs (104 atoms): 621 to 927 s each on 16 vCPUs (AMD EPYC, Intel Xeon)."]}